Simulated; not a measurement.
{"formula": "BaLa2CoS5", "space_group": "I4/mcm", "property": "surface energy and band edges", "of": {"face": "(1 0 2)", "termination": "La, with S at 0.19 Å beneath it as cut"}, "method": {"name": "r²SCAN on a slab", "program": "dft", "known_error": "Magnets with a gap are untested, and on ten faces of other crystals ionisation energies were on average 0.8 eV too low in r²SCAN and 0.4 eV off in HSE06, and up to 1.7 and 1.1 too low."}, "notes": ["The slab was started in the crystal's magnetic order, and no other was tried at the face.", "The moments are sizes, for each element's outermost atoms, however deep those lie. Each is within a sphere whose radius is about 0.4 of its atom's shortest bond, so a change in that bond at the face changes the value by that alone.", "The cut breaks 9.6 La–S (2.84 to 3.11 Å), 7.2 Ba–S (3.40 to 3.41 Å) and 2.4 Co–S (2.26 Å) bonds per nm², for the two new faces together.", "The slab's atoms weren't shaken in DFT, so any distortion that orders the orbitals at the face may have been missed. In our tests with a U on six faces whose ions have a choice of orbitals, shaking lowered two surface energies, by 12 and 23%.", "The slab is bare and stoichiometric. A learned potential (PET-OMat) chose its cut and starting positions, from which r²SCAN relaxed it, with its middle held. A reconstruction may have been missed.", "The remaining notes are on the crystal's structure and ground state.", "r²SCAN can choose the wrong magnetic order, or give one to a crystal that really has none."], "caution": "The crystal's structure or ground state is in some doubt; see the notes after the results.", "structure": {"cell": {"a": 7.985, "c": 13.603}, "sites": [["Ba", "4a", 0, 0, 0.25], ["La", "8h", 0.1643, 0.6643, 0], ["Co", "4b", 0, 0.5, 0.25], ["S", "4c", 0, 0, 0], ["S", "16l", 0.147, 0.647, 0.3624]], "relaxed_in": "r²SCAN", "starting_structure": "a measured one from the Crystallography Open Database", "slab": {"atoms": 108, "thickness_A": 15.5, "surface_cell": {"a": 7.98, "b": 20.98, "gamma": 90.0}}}, "values": {"surface_energy_J_per_m2": 0.69, "ionisation_energy_eV": 4.84, "electron_affinity_eV": 3.65, "gap_at_face_eV": 1.2, "tensile_surface_stress_averaged_over_directions_N_per_m": 0.3, "outer_atoms_move_out_from_slab_middle_A": {"La": -0.31}, "moment_within_spheres_of_topmost_atoms_μB": {"Co": 2.26}, "their_moment_within_spheres_in_the_crystal_μB": {"Co": 2.26}}, "ground_state": {"method": "r²SCAN", "program": "dft", "energy_above_hull_meV_per_atom": 0, "magnetic_order": "antiferromagnetic"}, "notes_on_the_results": {"notes": ["A calculation of the band edges in HSE06 failed.", "The remaining notes are on the crystal's structure and ground state.", "Without a U, the gap in r²SCAN of a compound with moments on an open d shell can be several times too narrow."]}, "run_times": {"this_property": ["The learned potential PET-OMat, first guess at the structure, which DFT may not use (18 atoms): 6 s on 4 vCPUs (AMD EPYC).", "The learned potential PET-OMat, screening and relaxations of candidate slabs, 4 runs (at most 96 atoms): from 76 s (1 face) to 4.3 min (12 faces) on 16 vCPUs (AMD EPYC), summing to 8.6 min.", "r²SCAN relaxation in a fixed cell, 6 runs (spin-polarised, cell with vacuum): from 75 s (36 atoms, 9 k-points, 5 steps) to 6.0 min (72 atoms, 6 k-points, 5 steps) on 16 vCPUs (AMD EPYC), summing to 23 min.", "r²SCAN relaxation in a fixed cell, 2 runs (108 atoms, 6 k-points, spin-polarised, cell with vacuum, 5 steps): 5.5 to 6.3 min each on 32 vCPUs (AMD EPYC).", "r²SCAN single point, 15 runs (spin-polarised): from 57 s (36 atoms, 9 k-points, cell with vacuum) to 8.6 min (108 atoms, 8 k-points, cell with vacuum) on 16 vCPUs (AMD EPYC), summing to 45 min.", "r²SCAN single point, 3 runs (18 atoms, spin-polarised): from 57 s (36 k-points) to 89 s (80 k-points) on 4 vCPUs (AMD EPYC), summing to 3.5 min.", "r²SCAN single point with band energies, 4 runs (spin-polarised, cell with vacuum): from 4.7 min (54 atoms, 16 k-points, bands at 20 k-points) to 17 min (108 atoms, 8 k-points, bands at 17 k-points) on 16 vCPUs (AMD EPYC), summing to 43 min.", "r²SCAN single point with band energies (18 atoms, 16 k-points, bands at 1 k-point, spin-polarised): 23 s on 4 vCPUs (AMD EPYC).", "HSE06 single point with band energies (18 atoms, 16 k-points, bands at 5 k-points, spin-polarised): 75 s on 16 vCPUs (AMD EPYC).", "HSE06 single point, out of memory, 3 runs (72 atoms, spin-polarised, cell with vacuum): from 9 s (2 k-points) to 14 s (4 k-points) on 16 vCPUs (AMD EPYC), summing to 35 s.", "HSE06 single point (36 atoms, 9 k-points, spin-polarised, cell with vacuum): 3.1 h on 16 vCPUs (AMD EPYC).", "Together these used 88 vCPU-hours.", "These runs were for 4 cuts of its faces together."]}}